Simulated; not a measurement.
{"formula": "InAl2As3", "space_group": "Cc", "property": "quasiparticle band gap", "method": {"name": "G₀W₀ from r²SCAN, without phonons or spin–orbit coupling, but for the values that name the coupling", "program": "dft", "known_error": "In our tests on 16 semiconductors with heavy atoms, none an oxide, G₀W₀ from r²SCAN missed the measured band gap by 0.2 eV on average without spin–orbit coupling, and by 0.13 with it."}, "notes": ["For the gap with spin–orbit coupling, each band edge is moved as the coupling moves it in r²SCAN.", "The DFT code gives the quasiparticle levels, and our own scripts extrapolate them in plane waves and k-points and interpolate them onto a denser mesh of k-points."], "values": {"band_gap_eV": 2.25, "gap_type": "direct", "valence_top_at": "Γ", "conduction_bottom_at": "Γ", "least_direct_gap_eV": 2.25, "numerical_error_eV": 0.05, "quasiparticle_weight_at_valence_top": 0.78, "quasiparticle_weight_at_conduction_bottom": 0.79, "gap_between_the_same_states_in_r²SCAN_eV": 1.77, "gap_between_the_same_states_with_bare_exchange_eV": 6.9, "band_gap_with_spin_orbit_eV": 2.15, "least_direct_gap_with_spin_orbit_eV": 2.15}, "structure": {"cell": {"a": 7.094, "b": 12.304, "c": 7.09, "beta": 109.35}, "sites": [["In", "4a", 0, 0.0862, 0], ["Al", "4a", 0.0007, 0.2534, 0.5007], ["Al", "4a", 0.0006, 0.4172, 1], ["As", "4a", 0.1075, 0.4178, 0.3675], ["As", "4a", 0.1329, 0.2605, 0.8693], ["As", "4a", 0.1367, 0.0926, 0.3901]], "relaxed_in": "r²SCAN+rVV10", "starting_structure": "a calculated one from the Alexandria database"}, "ground_state": {"method": "r²SCAN+rVV10", "program": "dft", "energy_above_hull_meV_per_atom": 3, "band_gap_eV": 1.74, "magnetic_order": "none"}, "notes_on_the_results": {"notes": ["G₀W₀ starts from r²SCAN without rVV10, whose gap on this structure is 1.77 eV.", "On 48 k-points, with the screening and the empty bands cut off at 100 eV, G₀W₀'s gap is an unconverged 2.29 eV. Extrapolating the mesh, from 24 and 48 points, changes that by +0.01 eV. Extrapolating the basis, by runs with harder PAW files and cutoffs of up to 260 eV on a coarser mesh, and by a remainder that is fitted to higher cutoffs in small cells, changes it by −0.05 eV. The numerical error is about ±0.05 eV, mostly from the basis."]}, "run_times": {"this_property": ["G₀W₀@r²SCAN quasiparticle energies with their ground state, 3 runs (12 atoms): from 18 s (4 k-points, 727 bands, 100 eV screening cutoff) to 36 s (4 k-points, 801 bands, 105 eV screening cutoff) on 4 vCPUs, summing to 85 s.", "G₀W₀@r²SCAN quasiparticle energies with their ground state, 2 runs (12 atoms): 27 s (4 k-points, 1,493 bands, 165 eV screening cutoff) and 34 s (24 k-points, 727 bands, 100 eV screening cutoff) on 16 vCPUs (AMD EPYC).", "G₀W₀@r²SCAN quasiparticle energies with their ground state, 2 runs (12 atoms): 55 s (4 k-points, 2,867 bands, 260 eV screening cutoff) and 59 s (48 k-points, 727 bands, 100 eV screening cutoff) on 60 vCPUs.", "r²SCAN+rVV10 single point with band energies (12 atoms, 36 k-points, bands at 18 k-points): 17 s on 4 vCPUs (AMD EPYC).", "r²SCAN single point, 2 runs (12 atoms): 22 s (36 k-points) and 24 s (135 k-points) on 4 vCPUs.", "r²SCAN single point with band energies, 2 runs (12 atoms, 36 k-points): 27 s (bands at 21 k-points) and 30 s (bands at 64 k-points) on 4 vCPUs (Intel Xeon).", "r²SCAN+SOC single point with band energies (12 atoms, 36 k-points, with a search for the band edges over many further k-points): 18 s on 16 vCPUs (AMD EPYC).", "Together these used 2.5 vCPU-hours."]}}